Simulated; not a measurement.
{"formula": "Au2AgIn", "space_group": "Pmmn", "property": "orbital make-up of the electronic states", "method": {"name": "r²SCAN, with Löwdin's projections of the states", "program": "our DFT code", "known_error": "In our tests on 61 crystals, our DFT code and VASP agreed within 0.05 eV on a centre and 1 point on a share nine times in ten, but another choice of orbitals often changes a share by 10 to 60% of itself, and typically moves a centre by 0.1 eV, or by 0.3 for an early metal's d and 0.7 for a metal's p."}, "notes": ["Our DFT code projects the states on free atoms' orbitals, made orthogonal by Löwdin's method, and our own script averages over energy, so counts and shares are approximate.", "A shell's centre is the mean energy of the middle 80% of its filled states, over all its element's atoms, and its marks are the means around their 10% and 90% points. Its count includes its share of the bonds, so a formally empty shell has one too.", "Energies are from the Fermi level, and states are counted down to −12 eV, or −17 for In 5s and In 5p. A shell may have gaps between its marks, so its centre is a mean and needn't be a level. Weight in a distant band can pull a mark far out, and the centre too.", "Densities of states are of both spins, and are converged to about 5%, except beside narrow peaks and in dips. Those at the Fermi level are averaged over about 0.1 eV, so beside a steep edge they take in its tail.", "The rest of the states lies in shells that aren't named, such as most elements' outer s, or in no orbital, as between the atoms. Most metals' empty p shells aren't projected on, so their neighbours' counts and shares take in part of that weight.", "These states are calculated without spin–orbit coupling, which would split Au 5d and In 5p."], "structure": {"origin_choice": 2, "cell": {"a": 4.771, "b": 6.235, "c": 4.944}, "sites": [["Au", "4e", 0.25, 0.0016, 0.1851], ["Ag", "2a", 0.25, 0.25, 0.6856], ["In", "2b", 0.25, 0.75, 0.6899]], "relaxed_in": "r²SCAN", "starting_structure": "a calculated one from the Alexandria database"}, "values": {"filled_shells": {"Au 5d": {"electrons_per_atom": 9.7, "centre_eV": -4.72, "lower_mark_eV": -6.2, "upper_mark_eV": -3.2}, "Ag 4d": {"electrons_per_atom": 9.8, "centre_eV": -4.89, "lower_mark_eV": -6.3, "upper_mark_eV": -3.4}, "In 5s": {"electrons_per_atom": 1.4, "centre_eV": -6.14, "lower_mark_eV": -8.9, "upper_mark_eV": -1.0}, "In 5p": {"electrons_per_atom": 2.5, "centre_eV": -3.86, "lower_mark_eV": -7.1, "upper_mark_eV": -0.6}}, "states_at_the_fermi_level_per_eV_per_atom": 0.28, "mean_states_per_eV_per_atom_in_ranges_from_the_fermi_level": {"−1.5 to 0 eV": 0.3, "−0.3 to 0 eV": 0.29, "0 to 0.3 eV": 0.29, "0 to 1.5 eV": 0.26}, "shares_at_the_fermi_level_percent": {"In 5p": 36, "Au 5d": 14, "In 5s": 13, "Ag 4d": 5, "the rest": 32}, "states_at_the_fermi_level_per_eV_per_atom_of_its_element": {"Au 5d": 0.08, "Ag 4d": 0.053, "In 5s": 0.15, "In 5p": 0.41}}, "ground_state": {"method": "r²SCAN", "program": "our DFT code", "energy_above_hull_meV_per_atom": 20, "magnetic_order": "none"}, "notes_on_the_results": {"notes": ["Within 1.5 eV of the Fermi level the density of states, per eV and atom and averaged over about 0.1 eV, is highest (0.34) at the lower end of that range. Within 1.5 eV of the Fermi level it is lowest (0.23) at +1.10 eV."]}, "run_times": {"this_property": ["Our DFT code, r²SCAN single point with density of states (8 atoms, 336 k-points, 2,002-point k-mesh for the density of states): 25 s on 16 vCPUs (AMD EPYC)."]}}